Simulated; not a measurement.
{"formula": "Th(NO3)2(OH)2·2H2O", "space_group": "C2/c", "property": "refractive index and optical absorption", "method": {"name": "r²SCAN+rVV10 by independent particles, moved to HSE06's gap, without excitons, local fields, phonons or spin–orbit coupling", "program": "dft", "known_error": "In our tests on 54 crystals with direct gaps over 1.2 eV, it missed the refractive index measured below the gap by 3% on average, while Abbe numbers were about a quarter too high, and absorption near the edge was often only half the measured."}, "notes": ["Local fields would lower the index and the absorption most for light polarised perpendicular to its chains.", "The nitrate ion also absorbs light near 4.1 eV, by an excitation within the ion, which a band gap leaves out (in water at 303 nm: Holliman et al., 2017, Sci. Rep. 7, 11105).", "Coordinates of k are in the reciprocal axes of the conventional cell.", "The remaining notes are on the crystal's structure and ground state.", "The gap in r²SCAN+rVV10 is typically 20 to 30% too narrow, by our tests."], "structure": {"cell": {"a": 13.935, "b": 9.021, "c": 5.808, "beta": 102.33}, "sites": [["Th", "4e", 0, 0.1494, 0.25], ["N", "8f", 0.1689, 0.3697, 0.159], ["H", "8f", 0.0799, 0.3903, 0.6239], ["H", "8f", 0.1496, 0.0636, 0.9675], ["H", "8f", 0.1642, 0.274, 0.6594], ["O", "8f", 0.0784, 0.4013, 0.1364], ["O", "8f", 0.0862, 0.032, 0.9929], ["O", "8f", 0.0927, 0.2839, 0.6224], ["O", "8f", 0.1973, 0.247, 0.2516], ["O", "8f", 0.2245, 0.4569, 0.0914]], "relaxed_in": "r²SCAN+rVV10", "starting_structure": "a measured one from the Crystallography Open Database"}, "values": {"refractive_index_at_long_wavelengths": 1.7, "electronic_permittivity": 2.89, "refractive_index_at_589_nm": 1.72, "refractive_index_at_589_nm_by_polarisation": {"nearly perpendicular to the ab plane": 1.6, "along b": 1.77, "at 4° from a": 1.79}, "birefringence_at_long_wavelengths": 0.186, "birefringence_at_589_nm": 0.197, "abbe_number": 46, "onset_of_direct_absorption_at_1_per_μm_eV": 5.71, "onset_above_band_gap_eV": 0.18, "onset_of_direct_absorption_at_10_per_μm_eV": 6.14, "direct_absorption_at_589_nm_per_μm": 0, "efficiency_of_an_ideal_solar_cell_0.5_μm_thick_by_direct_absorption_percent": 0.0}, "ground_state": {"method": "r²SCAN+rVV10", "program": "dft", "energy_above_hull_meV_per_atom": 0, "magnetic_order": "none"}, "notes_on_the_results": {"notes": ["Every transition is moved up by 1.40 eV, which makes the least direct gap 5.57 eV, as in HSE06. The band gap in HSE06 is 5.54 eV, and without phonons nothing is absorbed between the two.", "The transition across r²SCAN+rVV10's least direct gap, at a point near k = (0.67, 0, 0), is forbidden or nearly so: its Kane energy 2|p|²/m is under 0.01 eV. The first transition at that point whose mean Kane energy is 1 eV or more lies 1.03 eV higher.", "Some polarisation reaches 1 per μm at 5.64 eV, and at 5.80 eV all of them do, a spread of 0.16 eV. The first polarisation lies along b and the last at 27° from c, 90° apart.", "Up to 13 eV, the mean ε₂, smoothed, has peaks of 4.1 at 7.1 eV and 1.4 at 9.2 eV.", "The onsets share the error of HSE06's gap. In our tests on crystals other than halides to which it gave 4 to 6 eV, HSE06 missed 14 measured band gaps by 0.4 eV on average, nearly always too narrow, and 28 edges of absorption by as much, either way."]}, "run_times": {"this_property": ["HSE06 single point with band energies (38 atoms, 18 k-points, bands at 5 k-points): 39 s on 16 vCPUs (AMD EPYC).", "r²SCAN+rVV10 single point with independent-particle optics, 2 runs (38 atoms, 45 k-points): 20 s (1 k-point for the optics, 81 empty bands) and 3.0 min (113 empty bands) on 16 vCPUs (AMD EPYC).", "Together these used 63 vCPU-minutes."]}}